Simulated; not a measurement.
{"formula": "CuH", "space_group": "P6_3mc", "property": "a first look at the mean thermal expansion and, from orthorhombic up, each axis's", "method": {"name": "quasi-harmonic phonons in a learned potential, starting from the crystal as relaxed in r²SCAN", "program": "the learned potential PET-MAD", "settings": {"potential": "PET-MAD"}, "run_in": "PET-MAD", "in_general": "The potential, not DFT, relaxes the crystal, whose phonons are calculated with it pulled and pushed. Grüneisen's relation gives the expansion, at the volume of 0 K. A potential's phonons can change erratically with strain. Which axis expands most is often wrong. The potential gives the forces and stresses. Our own scripts relax the crystal and take its compliance and force constants by finite differences, phonopy interpolates those, and the scripts sum over the modes."}, "structure": {"cell": {"a": 2.83, "c": 4.539}, "sites": [["Cu", "2b", "1/3", "2/3", 0], ["H", "2b", "1/3", "2/3", 0.3802]], "relaxed_in": "r²SCAN", "starting_structure": "a measured one from the Crystallography Open Database"}, "values": {"mean_linear_thermal_expansion_at_300_K_by_a_learned_potential_in_10⁻⁶/K": null, "mean_linear_thermal_expansion_from_300_to_1000_K_by_a_learned_potential_in_10⁻⁶/K": null, "mean_Grüneisen_parameter_at_300_K_by_a_learned_potential": null, "thermal_pressure_coefficient_at_300_K_by_a_learned_potential_in_MPa/K": null, "Reuss_bulk_modulus_at_300_K_by_a_learned_potential_in_GPa": null, "heat_capacity_at_constant_pressure_at_300_K_by_a_learned_potential_in_J/(K·mol_of_atoms)": null, "thermal_expansion_along_a_at_300_K_by_a_learned_potential_in_10⁻⁶/K": null, "thermal_expansion_along_b_at_300_K_by_a_learned_potential_in_10⁻⁶/K": null, "thermal_expansion_along_c_at_300_K_by_a_learned_potential_in_10⁻⁶/K": null}, "notes_on_the_results": {"notes": ["Thermal expansion, quasi-harmonic to first order, in the learned potential PET-MAD, which learned r²SCAN. The potential itself relaxed the crystal, to 7.83 Å³ per atom, and every value here is for that structure, which DFT didn't relax. The expansion isn't settled, since some modes change so steeply with strain that the approximation fails by 300 K, as it does near a soft mode or in a very anharmonic crystal. Taken at face value it gives a mean linear coefficient of 6.6 × 10⁻⁶/K. The numbers that follow may be far off, and aren't counted as results. The phonons are on a dense mesh, with the crystal pulled and pushed a little. The axes are those of its cell in P6_3mc, with a = 2.78 and c = 4.68 Å. The values along them are very unsure: the length of our pulls alone can part two equivalent directions by 10 × 10⁻⁶/K, as it did when hcp Zr was treated as orthorhombic. It leaves out electrons, spins, defects, melting and other changes of phase, and any anharmonicity beyond the modes' shift with strain.", "At 300 K the mean linear coefficient is 6.6 × 10⁻⁶/K: 104 across c and −188 along c. That is for the cell about which the crystal was pulled, since its energy at 0 K has no minimum near enough to be trusted."]}, "run_times": {"this_calculation": ["The learned potential PET-MAD, relaxation (4 atoms): 11 s on 4 vCPUs (AMD EPYC).", "The learned potential PET-MAD, relaxation, and quasi-harmonic phonons in supercells (4-atom unit cell): 91 s on 4 vCPUs (AMD EPYC).", "Together these used 6.8 vCPU-minutes."]}}